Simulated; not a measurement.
{"series": "Dopants on 1.56% of the In sites of InAs (2.8×10²⁰ cm⁻³)", "what_changes": "the dopant", "about": "These values are gathered from the members' own records, and the series may have further members that aren't given here. A pair of members is compared in the methods that have both. The methods disagree on it if two put it in opposite orders, each by more than any stated margin, and it's otherwise too close to tell if one is within that margin. Signs are counted likewise. A percentage is null where the mean size is within the margin. Agreement between methods doesn't show that they're right.", "quantities": [{"quantity": "free electrons for each dopant, with holes negative", "methods_and_checks": ["Plane-wave PAW calculations in VASP 6.6.1 (our patched build) of ordered supercells with the undoped lattice, on r²SCAN's structures (with rVV10 in a layered host), with no spin–orbit coupling. Our own script unfolds their bands onto the host's."], "agreement": {"margin": 0.15, "all methods": {"on_each_pair's_order": {"agree": 81, "disagree": 0, "too_close_to_tell": 39}}, "LAK against TASK": {"on_each_pair's_order": {"agree": 81, "disagree": 0, "too_close_to_tell": 39}, "mean_difference": 0.00375, "mean_absolute_difference_as_percent_of_the_mean_size": 0.7}, "r²SCAN against TASK": {"on_each_pair's_order": {"agree": 72, "disagree": 0, "too_close_to_tell": 33}, "mean_difference": 0.0, "mean_absolute_difference_as_percent_of_the_mean_size": 0.0}}}, {"quantity": "the change in the gap between the host's band edges, at the undoped lattice, in eV", "methods_and_checks": ["Plane-wave PAW calculations in VASP 6.6.1 (our patched build) of ordered supercells with the undoped lattice, on r²SCAN's structures (with rVV10 in a layered host), with no spin–orbit coupling. Our own script unfolds their bands onto the host's. None of these functionals has the carriers' dynamical screening, which narrows a real doped crystal's gap, and only the hybrid has part of their exchange. The gap's narrowing by carriers missed our check: for Si in β-Ga₂O₃ and Zn in GaAs, HSE06 gave only about 12% of that inferred from measurements, and the meta-GGAs about 5%. For 11 isovalent dopants in tetrahedral hosts and In₂O₃, HSE06's change of gap, with the lattice free, always had the measured sign, and a median error of 0.02 eV, or 18% (15 to 34% in the meta-GGAs). It missed our check on the differences between one host's dopants. The array's shape matters. For 147 dopants in two shapes of cell, scaled to one concentration, r²SCAN's change of gap differed by a median of 0.012 eV (28% of it), and for one in ten by over 0.04 eV, or more than its own size. The edges are the host's own, at Γ and at Γ, and each is the mean of any states that the dopant splits, at one k-point of the cell. Its own states, a split-off one or another valley may lie further into the gap."]}, {"quantity": "the change in the gap once the lattice is free, in eV", "methods_and_checks": ["Plane-wave PAW calculations in VASP 6.6.1 (our patched build) of ordered supercells with the undoped lattice, on r²SCAN's structures (with rVV10 in a layered host), with no spin–orbit coupling. Our own script unfolds their bands onto the host's. None of these functionals has the carriers' dynamical screening, which narrows a real doped crystal's gap, and only the hybrid has part of their exchange. The gap's narrowing by carriers missed our check: for Si in β-Ga₂O₃ and Zn in GaAs, HSE06 gave only about 12% of that inferred from measurements, and the meta-GGAs about 5%. For 11 isovalent dopants in tetrahedral hosts and In₂O₃, HSE06's change of gap, with the lattice free, always had the measured sign, and a median error of 0.02 eV, or 18% (15 to 34% in the meta-GGAs). It missed our check on the differences between one host's dopants. The array's shape matters. For 147 dopants in two shapes of cell, scaled to one concentration, r²SCAN's change of gap differed by a median of 0.012 eV (28% of it), and for one in ten by over 0.04 eV, or more than its own size. The edges are the host's own, at Γ and at Γ, and each is the mean of any states that the dopant splits, at one k-point of the cell. Its own states, a split-off one or another valley may lie further into the gap. To that is added the undoped host's change of gap, in r²SCAN, under the strain that would free the doped cell."]}, {"quantity": "the Fermi level's depth into the valence band, in eV", "methods_and_checks": ["Plane-wave PAW calculations in VASP 6.6.1 (our patched build) of ordered supercells with the undoped lattice, on r²SCAN's structures (with rVV10 in a layered host), with no spin–orbit coupling. Our own script unfolds their bands onto the host's. The rise of the absorption edge, or of the Fermi level over the valence edge, missed our check: for 10 donors in oxides and GaN, HSE06's was always above the measured one, by a median of 0.24 eV, or 82%, and the meta-GGAs' by 0.23 to 0.29 eV. It had the right order in 39 of the 41 pairs of one lab's samples that differ by over 0.05 eV. Between two shapes of cell, for 120 donors and acceptors in r²SCAN, the dopant's effect on the Fermi level differed by a median of 0.006 eV (2% of its depth), and for one in ten by over 0.04 eV (9%). Its effect on the mass differed by under 4% of the mass for nine in ten."], "agreement": {"margin": 0.03, "all methods": {"on_each_pair's_order": {"agree": 0, "disagree": 0, "too_close_to_tell": 15}}, "TASK against r²SCAN": {"on_each_pair's_order": {"agree": 0, "disagree": 0, "too_close_to_tell": 15}, "mean_difference": 0.00367, "mean_absolute_difference_as_percent_of_the_mean_size": 3.3}, "LAK against r²SCAN": {"on_each_pair's_order": {"agree": 0, "disagree": 0, "too_close_to_tell": 15}, "mean_difference": -0.004, "mean_absolute_difference_as_percent_of_the_mean_size": 3.6}}}, {"quantity": "the holes' optical mass, in free electron masses", "methods_and_checks": ["Plane-wave PAW calculations in VASP 6.6.1 (our patched build) of ordered supercells with the undoped lattice, on r²SCAN's structures (with rVV10 in a layered host), with no spin–orbit coupling. Our own script unfolds their bands onto the host's. The masses missed our check against measured plasma energies: for 10 pairs of host and dopant, HSE06's median error was 32%, and the meta-GGAs' 19 to 34%. In HSE06, Mo in In₂O₃ got no mass, and counts as a miss. P in Ge was within 1%, Sn in In₂O₃ about 10% too light, C in GaAs 45% too heavy, and Nb in SrTiO₃ 65% too light. Two labs' masses for Al in ZnO themselves differ by a factor of 1.8. Between two shapes of cell, for 120 donors and acceptors in r²SCAN, the dopant's effect on the Fermi level differed by a median of 0.006 eV (2% of its depth), and for one in ten by over 0.04 eV (9%). Its effect on the mass differed by under 4% of the mass for nine in ten."], "agreement": {"margin": 0.04, "all methods": {"on_each_pair's_order": {"agree": 3, "disagree": 0, "too_close_to_tell": 12}}, "TASK against r²SCAN": {"on_each_pair's_order": {"agree": 3, "disagree": 0, "too_close_to_tell": 12}, "mean_difference": -0.0148, "mean_absolute_difference_as_percent_of_the_mean_size": 3.1}, "LAK against r²SCAN": {"on_each_pair's_order": {"agree": 3, "disagree": 0, "too_close_to_tell": 12}, "mean_difference": 0.0175, "mean_absolute_difference_as_percent_of_the_mean_size": 3.7}}}, {"quantity": "the holes' optical mass over that of the undoped host's rigid bands with as many, less one, in %", "methods_and_checks": ["Plane-wave PAW calculations in VASP 6.6.1 (our patched build) of ordered supercells with the undoped lattice, on r²SCAN's structures (with rVV10 in a layered host), with no spin–orbit coupling. Our own script unfolds their bands onto the host's. Between two shapes of cell, for 120 donors and acceptors in r²SCAN, the dopant's effect on the Fermi level differed by a median of 0.006 eV (2% of its depth), and for one in ten by over 0.04 eV (9%). Its effect on the mass differed by under 4% of the mass for nine in ten."], "agreement": {"margin": 8.0, "all methods": {"on_each_pair's_order": {"agree": 4, "disagree": 0, "too_close_to_tell": 11}}, "TASK against r²SCAN": {"on_each_pair's_order": {"agree": 4, "disagree": 0, "too_close_to_tell": 11}, "mean_difference": 0.333, "mean_absolute_difference_as_percent_of_the_mean_size": null}, "LAK against r²SCAN": {"on_each_pair's_order": {"agree": 4, "disagree": 0, "too_close_to_tell": 11}, "mean_difference": 0.5, "mean_absolute_difference_as_percent_of_the_mean_size": null}}}, {"quantity": "the rise of the vertical absorption edge with holes, at the undoped lattice, in eV", "methods_and_checks": ["Plane-wave PAW calculations in VASP 6.6.1 (our patched build) of ordered supercells with the undoped lattice, on r²SCAN's structures (with rVV10 in a layered host), with no spin–orbit coupling. Our own script unfolds their bands onto the host's. None of these functionals has the carriers' dynamical screening, which narrows a real doped crystal's gap, and only the hybrid has part of their exchange. The rise of the absorption edge, or of the Fermi level over the valence edge, missed our check: for 10 donors in oxides and GaN, HSE06's was always above the measured one, by a median of 0.24 eV, or 82%, and the meta-GGAs' by 0.23 to 0.29 eV. It had the right order in 39 of the 41 pairs of one lab's samples that differ by over 0.05 eV."], "agreement": {"margin": 0.03, "all methods": {"on_each_pair's_order": {"agree": 9, "disagree": 0, "too_close_to_tell": 6}}, "TASK against r²SCAN": {"on_each_pair's_order": {"agree": 9, "disagree": 0, "too_close_to_tell": 6}, "mean_difference": -0.00367, "mean_absolute_difference_as_percent_of_the_mean_size": 2.0}, "LAK against r²SCAN": {"on_each_pair's_order": {"agree": 9, "disagree": 0, "too_close_to_tell": 6}, "mean_difference": -0.0248, "mean_absolute_difference_as_percent_of_the_mean_size": 10.9}}}, {"quantity": "the lattice's mean linear strain over the dopants' density, in Å³", "methods_and_checks": ["r²SCAN in VASP 6.6.1 (our patched build): the stress of an ordered supercell, relaxed at the undoped lattice, over the host's stiffness. Against measured lattices, for 17 dopants in Si, Ge, diamond, GaAs, GaSb and two oxides, the median error in the strain over the dopants' density was 0.25 Å³, or 9%, with every sign right, which passed our check. In those oxides, Nb's in SrTiO₃ was 1% too large, and Sn's in In₂O₃ 37% too small. It has no layered host."]}, {"quantity": "the scattering potential for holes, in eV Å³", "methods_and_checks": ["Plane-wave PAW calculations in VASP 6.6.1 (our patched build) of ordered supercells with the undoped lattice, on r²SCAN's structures (with rVV10 in a layered host), with no spin–orbit coupling. Our own script unfolds their bands onto the host's. The array folds host states near the valence edge onto each other, and the dopant's self-consistent potential mixes them. The scattering potential is the root-mean-square matrix element between those that first become nearly level, about 0.17 eV from the edge and 0.45 Å⁻¹ apart, times the cell's volume. Where a second band is nearly level at the same wavevector, the mean includes the element with it too, which may be zero by symmetry. In the Born approximation the rate of scattering between them goes as its square. It isn't a mobility, and says nothing of scattering between other states. It's left out where the dopant mixes them strongly with further levels. It hasn't been checked against measurements."], "agreement": {"margin": 10.0, "all methods": {"on_each_pair's_order": {"agree": 11, "disagree": 0, "too_close_to_tell": 4}}, "TASK against r²SCAN": {"on_each_pair's_order": {"agree": 11, "disagree": 0, "too_close_to_tell": 4}, "mean_difference": 0.167, "mean_absolute_difference_as_percent_of_the_mean_size": 2.2}, "LAK against r²SCAN": {"on_each_pair's_order": {"agree": 11, "disagree": 0, "too_close_to_tell": 4}, "mean_difference": 0.333, "mean_absolute_difference_as_percent_of_the_mean_size": 1.8}}}, {"quantity": "the gap between the cell's own filled and empty bands, at the undoped lattice, in eV"}, {"quantity": "the scattering potential for electrons, in eV Å³", "methods_and_checks": ["Plane-wave PAW calculations in VASP 6.6.1 (our patched build) of ordered supercells with the undoped lattice, on r²SCAN's structures (with rVV10 in a layered host), with no spin–orbit coupling. Our own script unfolds their bands onto the host's. The array folds host states near the conduction edge onto each other, and the dopant's self-consistent potential mixes them. The scattering potential is the root-mean-square matrix element between those that first become nearly level, about 1.25 eV from the edge and 0.45 Å⁻¹ apart, times the cell's volume. Where a second band is nearly level at the same wavevector, the mean includes the element with it too, which may be zero by symmetry. In the Born approximation the rate of scattering between them goes as its square. It isn't a mobility, and says nothing of scattering between other states. It's left out where the dopant mixes them strongly with further levels. It hasn't been checked against measurements."], "agreement": {"margin": 10.0, "all methods": {"on_each_pair's_order": {"agree": 24, "disagree": 0, "too_close_to_tell": 4}}, "TASK against r²SCAN": {"on_each_pair's_order": {"agree": 24, "disagree": 0, "too_close_to_tell": 4}, "mean_difference": 17.9, "mean_absolute_difference_as_percent_of_the_mean_size": 15.3}, "LAK against r²SCAN": {"on_each_pair's_order": {"agree": 25, "disagree": 0, "too_close_to_tell": 3}, "mean_difference": 12.9, "mean_absolute_difference_as_percent_of_the_mean_size": 13.2}}}, {"quantity": "the Fermi level's depth into the conduction band, in eV", "methods_and_checks": ["Plane-wave PAW calculations in VASP 6.6.1 (our patched build) of ordered supercells with the undoped lattice, on r²SCAN's structures (with rVV10 in a layered host), with no spin–orbit coupling. Our own script unfolds their bands onto the host's. The rise of the absorption edge, or of the Fermi level over the valence edge, missed our check: for 10 donors in oxides and GaN, HSE06's was always above the measured one, by a median of 0.24 eV, or 82%, and the meta-GGAs' by 0.23 to 0.29 eV. It had the right order in 39 of the 41 pairs of one lab's samples that differ by over 0.05 eV. Between two shapes of cell, for 120 donors and acceptors in r²SCAN, the dopant's effect on the Fermi level differed by a median of 0.006 eV (2% of its depth), and for one in ten by over 0.04 eV (9%). Its effect on the mass differed by under 4% of the mass for nine in ten."], "agreement": {"margin": 0.03, "all methods": {"on_each_pair's_order": {"agree": 2, "disagree": 0, "too_close_to_tell": 1}}, "LAK against TASK": {"on_each_pair's_order": {"agree": 2, "disagree": 0, "too_close_to_tell": 1}, "mean_difference": -0.0507, "mean_absolute_difference_as_percent_of_the_mean_size": 5.3}, "r²SCAN against TASK": {"on_each_pair's_order": {"agree": 0, "disagree": 0, "too_close_to_tell": 1}, "mean_difference": 0.066, "mean_absolute_difference_as_percent_of_the_mean_size": 5.8}}}, {"quantity": "the electrons' optical mass, in free electron masses", "methods_and_checks": ["Plane-wave PAW calculations in VASP 6.6.1 (our patched build) of ordered supercells with the undoped lattice, on r²SCAN's structures (with rVV10 in a layered host), with no spin–orbit coupling. Our own script unfolds their bands onto the host's. The masses missed our check against measured plasma energies: for 10 pairs of host and dopant, HSE06's median error was 32%, and the meta-GGAs' 19 to 34%. In HSE06, Mo in In₂O₃ got no mass, and counts as a miss. P in Ge was within 1%, Sn in In₂O₃ about 10% too light, C in GaAs 45% too heavy, and Nb in SrTiO₃ 65% too light. Two labs' masses for Al in ZnO themselves differ by a factor of 1.8. Between two shapes of cell, for 120 donors and acceptors in r²SCAN, the dopant's effect on the Fermi level differed by a median of 0.006 eV (2% of its depth), and for one in ten by over 0.04 eV (9%). Its effect on the mass differed by under 4% of the mass for nine in ten."], "agreement": {"margin": 0.02, "all methods": {"on_each_pair's_order": {"agree": 0, "disagree": 0, "too_close_to_tell": 1}}, "TASK against r²SCAN": {"on_each_pair's_order": {"agree": 0, "disagree": 0, "too_close_to_tell": 1}, "mean_difference": 0.0265, "mean_absolute_difference_as_percent_of_the_mean_size": 11.1}, "LAK against r²SCAN": {"on_each_pair's_order": {"agree": 0, "disagree": 0, "too_close_to_tell": 1}, "mean_difference": 0.0115, "mean_absolute_difference_as_percent_of_the_mean_size": 4.8}}}, {"quantity": "the electrons' optical mass over that of the undoped host's rigid bands with as many, less one, in %", "methods_and_checks": ["Plane-wave PAW calculations in VASP 6.6.1 (our patched build) of ordered supercells with the undoped lattice, on r²SCAN's structures (with rVV10 in a layered host), with no spin–orbit coupling. Our own script unfolds their bands onto the host's. Between two shapes of cell, for 120 donors and acceptors in r²SCAN, the dopant's effect on the Fermi level differed by a median of 0.006 eV (2% of its depth), and for one in ten by over 0.04 eV (9%). Its effect on the mass differed by under 4% of the mass for nine in ten."], "agreement": {"margin": 8.0, "all methods": {"on_each_pair's_order": {"agree": 0, "disagree": 0, "too_close_to_tell": 1}}, "TASK against r²SCAN": {"on_each_pair's_order": {"agree": 0, "disagree": 0, "too_close_to_tell": 1}, "mean_difference": 1.0, "mean_absolute_difference_as_percent_of_the_mean_size": null}, "LAK against r²SCAN": {"on_each_pair's_order": {"agree": 0, "disagree": 0, "too_close_to_tell": 1}, "mean_difference": 0.5, "mean_absolute_difference_as_percent_of_the_mean_size": null}}}, {"quantity": "the rise of the vertical absorption edge with electrons, at the undoped lattice, in eV", "methods_and_checks": ["Plane-wave PAW calculations in VASP 6.6.1 (our patched build) of ordered supercells with the undoped lattice, on r²SCAN's structures (with rVV10 in a layered host), with no spin–orbit coupling. Our own script unfolds their bands onto the host's. None of these functionals has the carriers' dynamical screening, which narrows a real doped crystal's gap, and only the hybrid has part of their exchange. The rise of the absorption edge, or of the Fermi level over the valence edge, missed our check: for 10 donors in oxides and GaN, HSE06's was always above the measured one, by a median of 0.24 eV, or 82%, and the meta-GGAs' by 0.23 to 0.29 eV. It had the right order in 39 of the 41 pairs of one lab's samples that differ by over 0.05 eV."], "agreement": {"margin": 0.03, "all methods": {"on_each_pair's_order": {"agree": 2, "disagree": 0, "too_close_to_tell": 1}}, "LAK against TASK": {"on_each_pair's_order": {"agree": 2, "disagree": 0, "too_close_to_tell": 1}, "mean_difference": -0.0433, "mean_absolute_difference_as_percent_of_the_mean_size": 4.7}, "r²SCAN against TASK": {"on_each_pair's_order": {"agree": 0, "disagree": 0, "too_close_to_tell": 1}, "mean_difference": 0.0685, "mean_absolute_difference_as_percent_of_the_mean_size": 5.9}}}]}